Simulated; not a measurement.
{"formula": "SrPt(PO4)2", "space_group": "C2/m", "property": "relaxed structure and formation energy", "method": {"name": "r²SCAN", "program": "dft", "known_error": "On oxides and halides in our tests, it missed measured formation enthalpies by 0.07 eV per atom and volumes by 1% on average. Its competing phases and elements may have used one too. Put on one zero, their energies agreed within 0.13 meV per atom in nine of ten, but about one magnetic run in fifty ended in another state."}, "notes": ["A learned potential took the relaxation's first steps, and DFT finished it. No distortion of lower symmetry was looked for, except any that an order of spins or orbitals brings, so the crystal may be unstable against one.", "The values with spin–orbit coupling rest on a further run, with no atom moved. All the others leave it out.", "The hull is built from a list of measured and predicted phases of these elements, in the same method. Most of those were relaxed by a learned potential and then loosely by DFT, which in a few left the potential's cell as it was.", "In our tests the cohesive energies of 22 transition metals missed by 0.4 eV per atom on average, and a compound carries its elements' errors in proportion.", "A label such as O1 counts that element's sites, in the structure's order.", "The formation energy is relative to fcc Sr (ferromagnetic in r²SCAN, unlike the real metal; the moments lower that metal by about 8 meV per Sr atom), fcc Pt, black P (measured enthalpies usually start from red P or else from white P, which lies higher) and O₂ molecules.", "In our tests on compounds of Rh, Ir, Pd, Pt or Au with oxygen or a halogen, the gap in r²SCAN was typically 30 to 50% narrower than HSE06's, which may itself be too wide."], "values": {"formation_energy_eV_per_atom": -2.208, "energy_above_hull_meV_per_atom": 0, "cohesive_energy_eV_per_atom": 5.29, "band_gap_eV": 2.07, "gap_is_direct": false, "least_direct_gap_eV": 2.41, "density_g_per_cm3": 5.14, "volume_Å3_per_atom": 12.73, "magnetic_order": "none", "formation_energy_with_spin_orbit_eV_per_atom": -2.218, "band_gap_with_spin_orbit_eV": 2.14, "least_direct_gap_with_spin_orbit_eV": 2.39, "dimensions_of_bonding": 3, "is_polar": false, "nearest_neighbours_Å": {"P–O": 1.51, "Pt–O": 1.97, "Sr–O": 2.58}, "neighbours": {"Sr": "10 O (2 at 2.58, 4 at 2.60 and 4 at 3.10 Å)", "Pt": "6 O (2 at 1.97 and 4 at 2.01 Å) [PtO₆ octahedron, angles 83 to 97°]", "P": "4 O (1 at 1.51, 1 at 1.52 and 2 at 1.57 Å)", "O1": "1 P at 1.52 Å and 1 Pt at 1.97 Å (P–O–Pt 134°)", "O2": "1 P at 1.51 Å and 3 Sr (1 at 2.58 and 2 at 3.10 Å)", "O3": "1 P at 1.57 Å, 1 Pt at 2.01 Å (P–O–Pt 129°) and 1 Sr at 2.60 Å"}, "shortest_distances_of_other_pairs_Å": {"Sr–Pt": 3.73}, "lowest_mixture_of_other_formulas": [{"formula": "SrP2O6", "space_group": "P2_1/c", "share_of_atoms": 0.75, "formation_energy_eV_per_atom": -2.736, "structure_is_from": "the Materials Project"}, {"formula": "PtO2", "space_group": "Pnnm", "share_of_atoms": 0.25, "formation_energy_eV_per_atom": -0.625, "structure_is_from": "the Materials Project"}], "energy_above_that_mixture_meV_per_atom": 0}, "structure": {"cell": {"a": 7.9, "b": 5.192, "c": 7.467, "beta": 93.97}, "sites": [["Sr", "2a", 0, 0, 0], ["Pt", "2c", 0, 0, 0.5], ["P", "4i", 0.3707, 0, 0.7092], ["O", "4i", 0.2497, 0, 0.541], ["O", "4i", 0.3039, 0, 0.8933], ["O", "8j", 0.0132, 0.2554, 0.2997]], "relaxed_in": "r²SCAN", "before_relaxation": {"source": "a calculated one, made by putting other elements into a structure from the Materials Project or the Crystallography Open Database and relaxing it with the learned potential PET-OMat", "space_group": "C2/m", "cell": {"a": 8.066, "b": 5.232, "c": 7.556, "beta": 93.03}, "sites": [["Sr", "2a", 0, 0, 0], ["Pt", "2c", 0, 0, 0.5], ["P", "4i", 0.3648, 0, 0.7089], ["O", "4i", 0.2464, 0, 0.5426], ["O", "4i", 0.2982, 0, 0.893], ["O", "8j", 0.0201, 0.2549, 0.2998]]}}, "notes_on_the_results": {"notes": ["Through its 10 O, Sr shares edges with 6 Sr, 2 Pt and 4 P, and corners with 2 P. Through its 6 O, Pt shares edges with 2 Sr, and corners with 6 P. Through its 4 O, P shares edges with 2 Sr, and corners with 1 Sr and 3 Pt.", "Another structure of this formula, one built by analogy with a form of SrSnP₂O₈, in space group C2/c, lies 3 meV per atom below the crystal, which counts as a tie, and has nearly the same volume.", "No moments survive from a start with parallel spins.", "The band gap is indirect, from the zone-boundary point k = (1, 0, 0) to the zone-boundary point k = (0.5, 0.5, 0). The least direct gap lies at a point near k = (0.26, 0.49, −0.43). Here k is in the reciprocal axes of the conventional cell."]}, "run_times": {"relaxation_and_ground_state": ["The learned potential PET-MAD, first guess at the structure, which DFT may not use (12 atoms): 16 s on 4 vCPUs (Intel Xeon).", "r²SCAN single point, 3 runs (12 atoms): from 3 s (48 k-points) to 13 s (256 k-points) on 4 vCPUs, summing to 29 s.", "r²SCAN relaxation (12 atoms, 64 k-points, 7 steps): 6 s on 4 vCPUs (AMD EPYC 9R45).", "r²SCAN single point with band energies, 3 runs (12 atoms, 64 k-points): from 8 s (bands at 60 k-points) to 18 s (bands at 126 k-points) on 4 vCPUs (Intel Xeon), summing to 34 s.", "r²SCAN+SOC single point with band energies (12 atoms, 48 k-points, bands at 13 k-points): 14 s on 4 vCPUs (Intel Xeon 6975P-C).", "Together these used 6.6 vCPU-minutes."]}}